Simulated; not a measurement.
{"formula": "La2O2Se", "space_group": "P6_3/mmc", "property": "spin–orbit splittings at the band edges", "method": {"name": "r²SCAN with spin–orbit coupling", "program": "dft", "known_error": "In our tests on 11 semiconductors with no atom heavier than tellurium, r²SCAN's split-off energies were typically 5% under the measured ones (in Carrier and Wei, arXiv:cond-mat/0403409), while its gaps are usually too narrow, and its spin splittings have had only one test against measurement (Sakano et al., arXiv:1205.3005)."}, "notes": ["The bands, and so the gap, were made self-consistent with spin–orbit coupling, with no atom moved.", "The crystal has an inversion, which with time reversal keeps every level twofold, so no band's spins are split.", "The remaining notes are on the crystal's structure and ground state.", "The gap in r²SCAN is typically 20 to 30% too narrow, by our tests."], "values": {"r²SCAN_gap_without_the_coupling_eV": 2.59, "r²SCAN_gap_with_the_coupling_eV": 2.47, "valence_top_at": "Γ", "conduction_bottom_at": "K", "valence_spin_splitting_meV": 0, "valence_spin_splitting_coefficient_α_eV_Å": 0, "conduction_spin_splitting_meV": 0, "conduction_spin_splitting_coefficient_α_eV_Å": 0}, "structure": {"cell": {"a": 4.08, "c": 14.51}, "sites": [["La", "4f", "1/3", "2/3", 0.1049], ["O", "4f", "1/3", "2/3", 0.5616], ["Se", "2b", 0, 0, 0.25]], "relaxed_in": "r²SCAN", "starting_structure": "a calculated one from the Alexandria database"}, "ground_state": {"method": "r²SCAN", "program": "dft", "energy_above_hull_meV_per_atom": 18, "magnetic_order": "none"}, "notes_on_the_results": {"notes": ["Without the coupling, neither edge is a threefold level that lies clear of the other bands, so no split-off energy is given.", "The remaining notes are on the crystal's structure and ground state.", "The crystal lies 18 meV per atom above another structure of this formula, a measured one (COD 2310832) in space group P-3m1."]}, "run_times": {"this_property": ["r²SCAN+SOC single point with band energies (10 atoms, 72 k-points, with a search for the band edges over many further k-points): 15 s on 16 vCPUs (AMD EPYC)."]}}